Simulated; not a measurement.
{"formula": "Y6Sb5Se", "space_group": "C2/m", "property": "Bader charges", "method": {"name": "r²SCAN+rVV10, with Bader's analysis of the density", "program": "our DFT code", "known_error": "In our tests on over 100 crystals, our DFT code's and VASP's mean charges of an element differed by 0.01 e in the median, and by about 0.3 e at most, in perchlorates, where our DFT code's match a calculation with all the electrons."}, "notes": ["A Bader charge is not an oxidation state: in a salt it's usually smaller, and in an alloy it also counts how the atoms share the space.", "Our own script averages the atoms' charges, and gives any maximum of the density on a bond between two like atoms of a non-metal or metalloid to those atoms.", "Electrons between the atoms, as in an electride, count as an atom's unless the density has a maximum there.", "The values leave out spin–orbit coupling."], "structure": {"cell": {"a": 7.489, "b": 12.977, "c": 7.489, "beta": 109.45}, "sites": [["Y", "4i", 0.2541, 0, 0.75], ["Y", "8j", 0.2469, 0.3354, 0.7473], ["Sb", "2a", 0, 0, 0], ["Sb", "4g", 0, 0.3318, 0], ["Sb", "4h", 0, 0.1664, 0.5], ["Se", "2d", 0, 0.5, 0.5]], "relaxed_in": "r²SCAN+rVV10", "starting_structure": "a calculated one from the Alexandria database"}, "values": {"mean_charges_e": {"Y": 1.74, "Sb": -1.79, "Se": -1.51}, "mean_basin_volumes_Å3": {"Y": 16.7, "Sb": 41.6, "Se": 34.8}}, "ground_state": {"method": "r²SCAN+rVV10", "program": "our DFT code", "energy_above_hull_meV_per_atom": 0, "magnetic_order": "none"}, "run_times": {"this_property": ["Our DFT code, r²SCAN+rVV10 single point with Bader charges (12 atoms, 288 k-points): 31 s on 16 vCPUs (AMD EPYC)."]}}